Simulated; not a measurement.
{"formula": "Zr3Ir2Zn", "space_group": "P4/mmm", "property": "orbital make-up of the electronic states", "method": {"name": "r²SCAN, with Löwdin's projections of the states", "program": "our DFT code", "known_error": "In our tests on 61 crystals, our DFT code and VASP agreed within 0.05 eV on a centre and 1 point on a share nine times in ten, but another choice of orbitals often changes a share by 10 to 60% of itself, and typically moves a centre by 0.1 eV, or by 0.3 for an early metal's d and 0.7 for a metal's p."}, "notes": ["Our DFT code projects the states on free atoms' orbitals, made orthogonal by Löwdin's method, and our own script averages over energy, so counts and shares are approximate.", "A shell's centre is the mean energy of the middle 80% of its filled states, over all its element's atoms, and its marks are the means around their 10% and 90% points. Its count includes its share of the bonds, so a formally empty shell has one too.", "In our tests against measurement (in arXiv:1505.05245 and arXiv:2007.11150), r²SCAN put the d states of Zn and Cd 1.6 to 3.2 eV too high.", "Energies are from the Fermi level, and states are counted down to −12 eV, or −17 for Zr 4d and Zn 3d. A shell may have gaps between its marks, so its centre is a mean and needn't be a level. Weight in a distant band can pull a mark far out, and the centre too.", "Densities of states are of both spins, and are converged to about 5%, except beside narrow peaks and in dips. Those at the Fermi level are averaged over about 0.1 eV, so beside a steep edge they take in its tail.", "The rest of the states lies in shells that aren't named, such as most elements' outer s, or in no orbital, as between the atoms. Most metals' empty p shells aren't projected on, so their neighbours' counts and shares take in part of that weight.", "These states are calculated without spin–orbit coupling, which would split Ir 5d."], "values": {"filled_shells": {"Zr 4d": {"electrons_per_atom": 3.1, "centre_eV": -2.93, "lower_mark_eV": -5.4, "upper_mark_eV": -0.6}, "Ir 5d": {"electrons_per_atom": 8.0, "centre_eV": -3.47, "lower_mark_eV": -4.9, "upper_mark_eV": -1.6}, "Zn 3d": {"electrons_per_atom": 9.9, "centre_eV": -7.54, "lower_mark_eV": -7.7, "upper_mark_eV": -7.4}}, "states_at_the_fermi_level_per_eV_per_atom": 0.63, "mean_states_per_eV_per_atom_in_ranges_from_the_fermi_level": {"−1.5 to 0 eV": 0.56, "−0.3 to 0 eV": 0.54, "0 to 0.3 eV": 0.78, "0 to 1.5 eV": 1.04}, "shares_at_the_fermi_level_percent": {"Zr 4d": 55, "Ir 5d": 28, "the rest": 18}, "states_at_the_fermi_level_per_eV_per_atom_of_its_element": {"Zr 4d": 0.69, "Ir 5d": 0.52, "Zn 3d": 0.012}}, "structure": {"cell": {"a": 3.38, "c": 9.446}, "sites": [["Zr", "1a", 0, 0, 0], ["Zr", "2g", 0, 0, 0.3278], ["Ir", "2h", 0.5, 0.5, 0.166], ["Zn", "1d", 0.5, 0.5, 0.5]], "relaxed_in": "r²SCAN", "starting_structure": "a calculated one from the Alexandria database"}, "ground_state": {"method": "r²SCAN", "program": "our DFT code", "energy_above_hull_meV_per_atom": 92, "magnetic_order": "none"}, "notes_on_the_results": {"notes": ["Within 1.5 eV of the Fermi level the density of states, per eV and atom and averaged over about 0.1 eV, is highest (1.30) at +0.70 eV. Within 1.5 eV of the Fermi level it is lowest (0.39) at −0.45 eV."]}, "run_times": {"this_property": ["Our DFT code, r²SCAN single point with density of states (6 atoms, 484 k-points, 2,527-point k-mesh for the density of states): 44 s on 4 vCPUs (Intel Xeon)."]}}